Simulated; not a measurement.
{"formula": "K4GeSe4", "space_group": "P-43n", "property": "point defect", "of": {"defect": "Se on Ge's site", "site": ["Ge", "2a", 0, 0, 0]}, "method": {"name": "HSE06 supercell at one k-point, with the atoms held where r²SCAN+rVV10 left them after a search in PBEsol, and corrected for its size", "program": "VASP 6.6.1, with our DFT code for the band gap and the permittivities, and pydefect 0.10.1 for the correction"}, "notes": ["Only the nearest neighbours are listed, so longer bonds may be left out.", "The remaining notes are on the crystal's structure and ground state.", "The gap in r²SCAN+rVV10 is typically 20 to 30% too narrow, by our tests."], "caution": "Some of these results are doubtful; see the notes after them.", "structure": {"cell": {"a": 13.19}, "sites": [["K", "8e", 0.1498, 0.1498, 0.1498], ["K", "24i", 0.089, 0.3507, 0.8677], ["Ge", "2a", 0, 0, 0], ["Ge", "6c", 0.25, 0.5, 0], ["Se", "8e", 0.3969, 0.3969, 0.3969], ["Se", "24i", 0.0984, 0.3472, 0.614]], "relaxed_in": "r²SCAN+rVV10", "starting_structure": "a calculated one from the Materials Project"}, "values": {"host_band_gap_eV": 3.23, "stable_charges": [1, 0, -1, -2], "transition_levels": [{"charges": "+1/0", "above_valence_band_eV": 0.89, "below_conduction_band_eV": 2.34}, {"charges": "0/-1", "above_valence_band_eV": 2.4, "below_conduction_band_eV": 0.83}, {"charges": "-1/-2", "above_valence_band_eV": 2.63, "below_conduction_band_eV": 0.61}]}, "ground_state": {"method": "r²SCAN+rVV10", "program": "our DFT code", "energy_above_hull_meV_per_atom": 0, "magnetic_order": "none"}, "notes_on_the_results": {"notes": ["Charges from +2 to −2 were calculated, in a supercell of 72 atoms whose images lie 13.2 Å apart. There, at one mean-value k-point, away from Γ, VASP relaxed 17 defect structures with PBEsol, and then, with r²SCAN+rVV10, the best at each charge that the defect held. A relaxation stops, often at its first step in the second functional, once it is predicted to gain under 4 meV more in the first or 8 meV in the second, and that gain is counted. One that runs out of steps may have up to 50 meV left. The size correction (after Kumagai and Oba) uses a static permittivity of 6.6. Of two sites it is on the one that is lowest at a charge of +2, by 0.03 eV in PBEsol. Its other charges were started only there, and on another site its levels may differ.", "VASP then ran HSE06 on five of the defect's structures and on the perfect cell, with the atoms held. Those are the states that were stable in r²SCAN or might become so, and the hybrid hasn't tested any other charge. The valence-band top is the perfect cell's highest level, moved by r²SCAN's step from its k-point to the true top, and the gap of 3.2 eV is HSE06's by our DFT code.", "As the Fermi level rises through the gap, the defect's charge goes from +1 to 0, then −1, then −2. (+1/0) lies 0.89 eV above the valence-band top and 2.34 eV below the conduction-band bottom. (0/−1) lies 2.40 eV above the valence-band top and 0.83 eV below the conduction-band bottom. (−1/−2) lies 2.63 eV above the valence-band top and 0.61 eV below the conduction-band bottom.", "Counting from the valence-band top, the study from r²SCAN+rVV10's energies, in the same gap, has (+1/0) at 0.67 eV; (0/−1) at 2.34 eV; (−1/−2) at 2.68 eV.", "At a charge of +1, with one unpaired electron and 90% of the atoms' spin on four Se, it has 4 Se at 2.41 Å, where Ge had 4 Se at 2.36 Å. At a charge of 0, it has 4 Se at 2.49 Å, where Ge had 4 Se at 2.36 Å. At a charge of −1, with one unpaired electron and 77% of the atoms' spin on two Se, it has 3 Se at 2.52 Å and 1 K at 3.07 Å, where Ge had 4 Se at 2.36 Å (of which 1 Se is now 3.09 Å away), and lies 0.5 Å off the site. At a charge of −2, it has 3 Se at 2.56 Å and 1 K at 2.98 Å, where Ge had 4 Se at 2.36 Å (of which 1 Se is now 3.84 Å away), and lies 0.9 Å off the site.", "The charge −1 is stable by only 0.11 eV, which is within this method's error, so it may not be stable at all. In the study in r²SCAN, the last electron at a charge of −2 is bound hardly more deeply, if at all, than one that traps itself in the perfect crystal, which gains 0.49 eV with its self-interaction avoided. So it may belong or pass to the host, and that charge may not be stable. HSE06 often makes so wide a gap too narrow, by a few tenths of an eV or, in the widest, by over 2 eV, so levels may lie further from one edge or both than is given, and one just inside the true gap may be missed."], "on_the_method": {"known_error": "This sort of defect wasn't checked systematically, but donors' levels deeper than 0.1 eV were 0.3 eV from measured ones on average, and anion vacancies' 0.5 eV."}}, "run_times": {"this_property": ["Our DFT code, r²SCAN single point (72 atoms, 4 k-points): 59 s on 4 vCPUs (Intel Xeon).", "Our DFT code, r²SCAN single point (72 atoms, 3×3×3 k-mesh): 55 s on 16 vCPUs (Intel Xeon).", "Our DFT code, r²SCAN single point with band energies, 4 runs (72 atoms): from 40 s (4 k-points, bands at 7 k-points) to 63 s (4 k-points, bands at 6 k-points) on 16 vCPUs (Intel Xeon), summing to 3.5 min.", "Our DFT code, HSE06 single point with band energies (72 atoms, 4 k-points, bands at 1 k-point): 46 min on 32 vCPUs (Intel Xeon).", "Our DFT code, r²SCAN DFPT Γ-point phonons, permittivity and Born charges with their ground state (72 atoms, 2×2×2 k-mesh, 4×4×4 k-mesh for the field's response in a reduced basis): 2.3 h on 32 vCPUs (Intel Xeon).", "pydefect, finite-size charge corrections, 21 runs: 2 to 5 s each on 4 vCPUs, summing to 66 s.", "Its runs, timed or not, include those on the perfect crystal, and the semilocal search for the defect's structures."]}}